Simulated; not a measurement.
{"formula": "KY2Ti2O5S2", "space_group": "P4/mmm", "property": "optical response and colour of a metal", "method": {"name": "r²SCAN", "program": "dft", "known_error": "In our tests on 21 metals, its reflectance near 633 nm missed the measured one by 4 percentage points in the median, but by 19 to 28 in copper, TiN and AuAl₂, and in an earlier test by 38 in VN."}, "notes": ["The spectrum is that of independent particles, without local fields or spin–orbit coupling. The free electrons' damping isn't calculated, but taken as 0.1 eV. The transitions between bands are smeared by 0.1 eV, and their lifetimes, which would smooth peaks and dips, are left out.", "A reflectance is a flat surface's at normal incidence, and the colour is that of its mirror reflection in daylight. They and ε are means over polarisations. The film is free-standing and has that mean ε, and the sunlight is AM1.5G. The sphere is far smaller than the wavelength, and a value for a range is a mean over photon energy. The dip is the lowest clear local minimum from 390 to 750 nm, and its place is only rough.", "These are the figures of the magnetic order that is given, and can change much with that order. The plasma energy and colour can be far off if the moments are false.", "The lowest plasmon is taken as the first energy at which ε₁ rises through zero with an ε₂ under 2, or under 5 if that zero is sharp. The strongest peak of energy loss can lie far higher.", "The remaining notes are on the crystal's structure and ground state.", "Without a U, r²SCAN can turn an insulating oxide or halide with moments into a metal.", "r²SCAN can give a metal moments that are too large, or that the real one lacks, and can choose the wrong order."], "caution": "Some of these results are doubtful; see the notes after them.", "values": {"unscreened_plasma_energy_of_free_electrons_eV": 1.37, "least_unscreened_plasma_energy_over_polarisations_eV": 0.01, "polarisation_of_plasmon_and_onset": "across c", "lowest_plasmon_eV": 0.79, "interband_onset_eV": null, "width_of_clear_window_above_plasmon_eV": 3.29, "reflectance_percent": {"450 nm": 14, "550 nm": 12, "633 nm": 9, "650 nm": 8}, "permittivity_at_633_nm": {"ε1": 3.4, "ε2": 0.16}, "dip_in_reflectance": {"wavelength_nm": 660, "reflectance_percent": 8}, "interband_ε2": {"0.5 eV": 0.49, "0.75 eV": 0.63, "1 eV": 0.56, "1.25 eV": 1.3, "1.5 eV": 4.6, "2 eV": 0.12, "3 eV": 0.06, "5 eV": 4.3}, "colour_CIELAB": {"L*": 40, "a*": -2, "b*": -6, "C*": 6}, "sunlight_absorbed_by_an_opaque_piece_percent": 83, "daylight_through_a_10_nm_film_percent": 95, "width_of_hyperbolic_range_eV": 0.39, "absorption_of_a_small_sphere_in_water_um2_per_um3": {"400 to 700 nm": 0.91, "700 to 1350 nm": 4.8}, "mean_interband_ε2_from_800_to_2500_nm": 1.5}, "structure": {"cell": {"a": 3.704, "c": 14.878}, "sites": [["K", "1a", 0, 0, 0], ["Y", "2g", 0, 0, 0.242], ["Ti", "2h", 0.5, 0.5, 0.3787], ["O", "1d", 0.5, 0.5, 0.5], ["O", "4i", 0, 0.5, 0.3329], ["S", "2h", 0.5, 0.5, 0.1497]], "relaxed_in": "r²SCAN", "starting_structure": "a measured one from the Crystallography Open Database"}, "ground_state": {"method": "r²SCAN", "program": "dft", "energy_above_hull_meV_per_atom": 47, "magnetic_order": "ferromagnetic", "kind_of_order_is_decided_in_this_method": false}, "notes_on_the_results": {"notes": ["The free electrons' plasma energy is 1.37 eV (1.7 across c and 0.0 along c). The plasmon is given for light polarised across c, where the crystal conducts best. With the transitions between bands, the lowest plasmon lies at 0.79 eV, where that polarisation's ε₁ rises through zero and ε₂, with the free electrons' part, is 1.1. By axis, the lowest plasmons are: 0.79 eV across c and 1.83 eV along c.", "Up to 8 eV, the mean ε₂ of the transitions between bands has local peaks of 4.7 at 1.5 eV and 7.8 at 6.0 eV. For light polarised across c, the ε₂ of the transitions between bands is already over 1 at 0.3 eV, the lowest energy that is looked at, so no onset is given. But it falls under 1 higher up. Counting only energies below 5 eV, it stays there longest from 0.40 eV, and that stretch ends at 4.08 eV. It stays under 1 from the plasmon up to 4.08 eV, which is a clear window of 3.29 eV.", "At 633 nm, by axis, ε is 4.3 + 0.18i across c and 1.7 + 0.11i along c. Depending on the polarisation, it reflects 12% across c and 2% along c, a contrast of 11 points by the unrounded values.", "Between 0.5 and 5 eV, a small sphere of it in water absorbs with its most prominent peak at 1.73 eV, where its cross-section for each volume is 26 μm² per μm³ and ε is −2.7 + 2.0i for the polarisation that absorbs most. The sphere's plasmon needs ε₁ near −3.5 and a small ε₂.", "From 0.3 eV, the lowest energy that is looked at, to 0.69 eV the crystal is hyperbolic: ε₁ is negative for one polarisation and positive for another, and in both larger in size than ε₂. The loss matters least at 0.41 eV, where ε is −12 + 4.7i across c and 7.5 + 0.11i along c. Its upper end is set by the negative ε₁, and just beyond it ε is −1.2 + 1.3i across c.", "Along the direction that has next to no free electrons, ε₁ is negative near 1.8 eV, just above a strong transition between bands. Local fields would move that resonance up, and its lifetime, which the smearing here gives no far tail, would weaken it. So a contrast, a colour or a hyperbolic range that rests on it is unreliable.", "The remaining notes are on the crystal's structure and ground state.", "The magnetic order is undecided, since the lowest states are too close to rank with confidence.", "The Ti ions lie on a symmetry axis and, by a rough count from the net moment, may have their d level partly filled, and no run started from a Jahn–Teller distortion that alternates from ion to ion. So r²SCAN could have missed a gap that needs such a distortion, or an order of the orbitals or charges.", "The ground state's Fermi level lies about 0.5 eV above a gap of about 2.2 eV, with 1 electron between them for every 12 atoms."]}, "run_times": {"this_property": ["r²SCAN single point with independent-particle optics (12 atoms, 484 k-points, 81 empty bands, spin-polarised): 13 min on 16 vCPUs (AMD EPYC)."]}}